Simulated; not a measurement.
{"formula": "BeGeAsP", "space_group": "Cc", "property": "infrared spectrum", "method": {"name": "r²SCAN, from the harmonic vibrations at Γ and the Born charges", "program": "dft", "known_error": "In our tests of r²SCAN on 200 measured infrared and Raman lines of 41 crystals, half of the frequencies were within 1.6% and nine in ten within 7%, soft ones worst, but no intensity was compared with a measurement."}, "notes": ["By symmetry, the optical modes are 10A′ + 11A″, seen in both Raman and infrared spectra.", "Only a few kinds of bond are examined in naming a mode's motion, so it may also stretch others.", "The lines are at their harmonic, transverse frequencies. Stability away from Γ wasn't calculated. Intensities are areas, averaged over directions and for a mole of the formula as it's written. A relative one has the largest as 100. Brackets give the direction of the field that is absorbed. Only the main shares of the kinetic energy are given."], "caution": "Some of these results are doubtful; see the notes after them.", "values": {"infrared_active_lines": 21, "strongest_line_cm-1": 589, "its_intensity_km_per_mol": 190, "total_intensity_km_per_mol": 789, "highest_polar_longitudinal_frequency_cm-1": 600, "lines": [{"frequency_cm-1": 120, "symmetry": "A″ (∥ b)", "relative_intensity": 0, "raman_active": true, "kinetic_energy": "Ge 46%, As 45%"}, {"frequency_cm-1": 121, "symmetry": "A′ (⊥ b)", "relative_intensity": 0, "raman_active": true, "kinetic_energy": "Ge 46%, As 44%"}, {"frequency_cm-1": 164, "symmetry": "A′ (⊥ b)", "relative_intensity": 8, "raman_active": true, "kinetic_energy": "As 51%, Ge 38%"}, {"frequency_cm-1": 167, "symmetry": "A″ (∥ b)", "relative_intensity": 3, "raman_active": true, "kinetic_energy": "As 54%, Ge 32%"}, {"frequency_cm-1": 173, "symmetry": "A″ (∥ b)", "relative_intensity": 2, "raman_active": true, "kinetic_energy": "Ge 45%, As 37%"}, {"frequency_cm-1": 208, "symmetry": "A′ (⊥ b)", "relative_intensity": 15, "raman_active": true, "kinetic_energy": "P 63%, Be 17%"}, {"frequency_cm-1": 241, "symmetry": "A′ (⊥ b)", "relative_intensity": 3, "raman_active": true, "kinetic_energy": "As 54%, Ge 30%, P 16%"}, {"frequency_cm-1": 247, "symmetry": "A″ (∥ b)", "relative_intensity": 1, "raman_active": true, "kinetic_energy": "As 60%, Ge 22%, P 17%"}, {"frequency_cm-1": 274, "symmetry": "A″ (∥ b)", "relative_intensity": 4, "raman_active": true, "kinetic_energy": "Ge 59%, As 39%"}, {"frequency_cm-1": 280, "symmetry": "A′ (⊥ b)", "relative_intensity": 13, "raman_active": true, "kinetic_energy": "As 51%, Ge 48%"}, {"frequency_cm-1": 297, "symmetry": "A″ (∥ b)", "relative_intensity": 7, "raman_active": true, "kinetic_energy": "P 63%, As 18%"}, {"frequency_cm-1": 333, "symmetry": "A′ (⊥ b)", "relative_intensity": 9, "raman_active": true, "kinetic_energy": "P 65%, Ge 27%"}, {"frequency_cm-1": 351, "symmetry": "A″ (∥ b)", "relative_intensity": 5, "raman_active": true, "kinetic_energy": "P 61%, Ge 30%"}, {"frequency_cm-1": 369, "symmetry": "A″ (∥ b)", "relative_intensity": 12, "raman_active": true, "kinetic_energy": "P 86%"}, {"frequency_cm-1": 380, "symmetry": "A′ (⊥ b)", "relative_intensity": 23, "raman_active": true, "kinetic_energy": "P 74%, Ge 22%"}, {"frequency_cm-1": 500, "symmetry": "A′ (⊥ b)", "relative_intensity": 16, "raman_active": true, "kinetic_energy": "Be 92%", "motion": "stretches Be–As"}, {"frequency_cm-1": 501, "symmetry": "A″ (∥ b)", "relative_intensity": 21, "raman_active": true, "kinetic_energy": "Be 92%", "motion": "stretches Be–As"}, {"frequency_cm-1": 535, "symmetry": "A′ (⊥ b)", "relative_intensity": 92, "raman_active": true, "kinetic_energy": "Be 87%", "motion": "stretches Be–As"}, {"frequency_cm-1": 543, "symmetry": "A″ (∥ b)", "relative_intensity": 49, "raman_active": true, "kinetic_energy": "Be 86%", "motion": "stretches Be–As and Be–P"}, {"frequency_cm-1": 578, "symmetry": "A″ (∥ b)", "relative_intensity": 29, "raman_active": true, "kinetic_energy": "Be 89%", "motion": "stretches Be–P"}, {"frequency_cm-1": 589, "symmetry": "A′ (⊥ b)", "relative_intensity": 100, "raman_active": true, "kinetic_energy": "Be 78%, P 21%", "motion": "stretches Be–P"}]}, "structure": {"cell": {"a": 7.485, "b": 7.485, "c": 6.491, "beta": 125.17}, "sites": [["Be", "4a", 0, 0.1336, 0], ["Ge", "4a", 0.0134, 0.3802, 0.5], ["As", "4a", 0.1179, 0.1106, 0.7502], ["P", "4a", 0.1448, 0.3625, 0.2499]], "relaxed_in": "r²SCAN", "starting_structure": "a calculated one from the Open Quantum Materials Database"}, "ground_state": {"method": "r²SCAN", "program": "dft", "energy_above_hull_meV_per_atom": 3, "magnetic_order": "none"}, "notes_on_the_results": {"notes": ["The second strongest line, at 535 cm⁻¹, is 92% as strong as the strongest, so a small error could make them change places.", "The Born charges, as means over directions and each element's atoms, are 0.99 for Be, 1.85 for Ge, −1.24 for As and −1.60 for P. A line's dipole needn't follow from the mean Born charges, since their principal values run from −1.70 to −0.89 for As.", "The remaining notes are on the crystal's structure and ground state.", "At its size, the gap in r²SCAN is typically 20 to 40% too narrow, by our tests, and can be under half the real one."]}, "run_times": {"this_property": ["r²SCAN DFPT Γ-point phonons, permittivity and Born charges with their ground state (8 atoms, 147 k-points, 686-point k-mesh for the density and further k-points of its own for the field's response): 1.8 min on 16 vCPUs (AMD EPYC)."]}}